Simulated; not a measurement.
{"formula": "CuInZrSe3", "space_group": "P2_1/m", "property": "electric field gradients and quadrupole couplings", "method": {"name": "r²SCAN", "program": "dft", "known_error": "In our tests on 74 crystals, 83 quadrupole couplings of various elements lay typically 10% from the measured ones, and within 25% four times in five, though small ones can be far off."}, "notes": ["The gradients are for atoms at rest. Vzz is the tensor's principal value of largest size. A coupling is the size of eQVzz/h, for the isotope's tabulated quadrupole moment Q (Stone, IAEA, INDC(NDS)-0833, 2021). A site's number counts its element's sites in the structure's order.", "Spin–orbit coupling is left out, which can move the gradients at and beside In. In our tests it moved some heavy elements' by next to nothing, and Bi's in Bi₂Se₃ by over half.", "The remaining notes are on the crystal's structure and ground state.", "r²SCAN puts Cu's and Ag's filled d levels too high, so such a compound's gap is typically 0.6 to 1.1 eV too narrow, and can close."], "caution": "Some of these results are doubtful; see the notes after them.", "values": {"sites": {"Cu": {"Vzz_1e21_V_per_m2": 1.81, "asymmetry": 0.02, "Vzz_axis": "at 26° to its shortest bond (to Se)", "isotope": "63Cu", "quadrupole_coupling_size_MHz": 9.61, "highest_NQR_line_MHz": 4.8}, "In": {"Vzz_1e21_V_per_m2": 2.6, "asymmetry": 0.31, "isotope": "115In", "quadrupole_coupling_size_MHz": 48.6, "highest_NQR_line_MHz": 8.04}, "Zr": {"Vzz_1e21_V_per_m2": -2.58, "asymmetry": 0.39, "isotope": "91Zr", "quadrupole_coupling_size_MHz": 11.0, "highest_NQR_line_MHz": 3.2}, "Se1": {"Vzz_1e21_V_per_m2": 7.61, "asymmetry": 0.23}, "Se2": {"Vzz_1e21_V_per_m2": -4.2, "asymmetry": 0.43}, "Se3": {"Vzz_1e21_V_per_m2": -8.04, "asymmetry": 0.85}}}, "structure": {"cell": {"a": 8.103, "b": 3.856, "c": 10.15, "beta": 111.98}, "sites": [["Cu", "2e", 0.0787, 0.25, 0.1014], ["In", "2e", 0.2747, 0.25, 0.8015], ["Zr", "2e", 0.6976, 0.25, 0.6673], ["Se", "2e", 0.0744, 0.25, 0.3389], ["Se", "2e", 0.5577, 0.25, 0.3715], ["Se", "2e", 0.7569, 0.25, 0.9402]], "relaxed_in": "r²SCAN", "starting_structure": "a calculated one from the Open Quantum Materials Database"}, "ground_state": {"method": "r²SCAN", "program": "dft", "energy_above_hull_meV_per_atom": 66, "magnetic_order": "none"}, "notes_on_the_results": {"notes": ["By Löwdin's projections, Cu's d orbitals hold 9.76 electrons, and dxy + dx²−y² − (dxz + dyz)/2 − dz² is +0.04, with z along the axis of Vzz. These counts move charge from anions to cations, so they compare only between sites with like neighbours, and to about 0.03 electron. A positive imbalance makes Vzz more positive, but uneven p orbitals, which aren't counted, often outweigh it.", "Where the asymmetry is near 1, Vzz's sign and axis say little."]}, "run_times": {"this_property": ["r²SCAN single point with electric field gradients (12 atoms, 140 k-points): 42 s on 4 vCPUs (Intel Xeon).", "r²SCAN single point (12 atoms, 140 k-points): 61 s on 4 vCPUs (Intel Xeon).", "Together these used 6.9 vCPU-minutes."]}}